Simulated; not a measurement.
{"series": "Ions by the loss of CO from M(C6H6)(CO)3, in the gas", "what_changes": "the central atom, M", "about": "These values are gathered from the members' own records, and the series may have further members that aren't given here. A pair of members is compared in the methods that have both. The methods disagree on it if two put it in opposite orders, each by more than any stated margin, and it's otherwise too close to tell if one is within that margin. Signs are counted likewise. A percentage is null where the mean size is within the margin. Agreement between methods doesn't show that they're right.", "quantities": [{"quantity": "the threshold at 0 K of dissociative ionisation, in eV", "methods_and_checks": ["A threshold is the least energy that an electron has to bring for the parts at rest, with no barrier or resonance calculated, and a negative one means that the step gives out energy. Single points in PySCF, in a triple-zeta basis with diffuse functions (quadruple zeta for CCSD(T)), on ωB97X-D3(BJ) structures, with a shared spin–orbit shift and, unless the value is vertical, zero-point energy. A member may never have been made. Each ion has the lowest form that any start reached. Other isomers weren't searched for, and may lie lower. The check that follows covers only the members that are marked as within it. On 16 measured thresholds of dissociative ionisation (of halomethanes, three hydrides and three carbonyls), ωB97M-V is off by a mean of 0.25 eV (2.1%), which passes the limit of 3% that was set beforehand, as do its trends."], "members": [{"member": "e⁻ + Cr(C6H6)(CO)3 → Cr(C6H6)(CO)2⁺ + CO + 2 e⁻", "note": "ωB97M-V lies 0.47 eV outside the other functionals' range for this value, so the main value is unsure. In smaller compounds of transition metals where it did so, CCSD(T) usually lay towards the others. The double hybrid lies 0.94 eV outside the other functionals' range for this value. Either side may be wrong, as where one determinant describes a species badly. Its own record has more doubts.", "ωB97M-V": 7.68, "PBE0-D3(BJ)": 8.15, "r²SCAN-D4": 8.83, "B2GP-PLYP-D3(BJ)": 9.77}, {"member": "e⁻ + Mo(C6H6)(CO)3 → Mo(C6H6)(CO)2⁺ + CO + 2 e⁻", "note": "ωB97M-V lies 0.54 eV outside the other functionals' range for this value, so the main value is unsure. In smaller compounds of transition metals where it did so, CCSD(T) usually lay towards the others.", "ωB97M-V": 8.68, "PBE0-D3(BJ)": 9.22, "r²SCAN-D4": 9.43, "B2GP-PLYP-D3(BJ)": 9.4}, {"member": "e⁻ + W(C6H6)(CO)3 → W(C6H6)(CO)2⁺ + CO + 2 e⁻", "note": "ωB97M-V lies 0.55 eV outside the other functionals' range for this value, so the main value is unsure. In smaller compounds of transition metals where it did so, CCSD(T) usually lay towards the others.", "ωB97M-V": 9.08, "PBE0-D3(BJ)": 9.64, "r²SCAN-D4": 9.83, "B2GP-PLYP-D3(BJ)": 9.72}], "agreement": {"margin": 0.05, "all methods": {"on_each_member's_sign": {"agree": 3, "disagree": 0}, "on_each_pair's_order": {"agree": 1, "disagree": 1, "too_close_to_tell": 1}}, "PBE0-D3(BJ) against ωB97M-V": {"on_each_member's_sign": {"agree": 3, "disagree": 0}, "on_each_pair's_order": {"agree": 3, "disagree": 0}, "mean_difference": 0.523, "mean_absolute_difference_as_percent_of_the_mean_size": 6.2, "mean_absolute_difference_in_changes_between_members_as_percent_of_their_mean_size": 6.4}, "r²SCAN-D4 against ωB97M-V": {"on_each_member's_sign": {"agree": 3, "disagree": 0}, "on_each_pair's_order": {"agree": 3, "disagree": 0}, "mean_difference": 0.883, "mean_absolute_difference_as_percent_of_the_mean_size": 10.4, "mean_absolute_difference_in_changes_between_members_as_percent_of_their_mean_size": 28.6}, "B2GP-PLYP-D3(BJ) against ωB97M-V": {"on_each_member's_sign": {"agree": 3, "disagree": 0}, "on_each_pair's_order": {"agree": 1, "disagree": 1, "too_close_to_tell": 1}, "mean_difference": 1.15, "mean_absolute_difference_as_percent_of_the_mean_size": 13.6, "mean_absolute_difference_in_changes_between_members_as_percent_of_their_mean_size": 103.6}}}, {"quantity": "the threshold at 0 K of dissociative attachment, with the electron on what remains, in eV", "methods_and_checks": ["A threshold is the least energy that an electron has to bring for the parts at rest, with no barrier or resonance calculated, and a negative one means that the step gives out energy. Single points in PySCF, in a triple-zeta basis with diffuse functions (quadruple zeta for CCSD(T)), on ωB97X-D3(BJ) structures, with a shared spin–orbit shift and, unless the value is vertical, zero-point energy. A member may never have been made. Each ion has the lowest form that any start reached. Other isomers weren't searched for, and may lie lower. Thresholds of attachment aren't checked against measurements."], "members": [{"member": "e⁻ + Cr(C6H6)(CO)3 → Cr(C6H6)(CO)2⁻ + CO", "note": "The double hybrid lies 1.58 eV outside the other functionals' range for this value. Either side may be wrong, as where one determinant describes a species badly. In the reference determinant of B2GP-PLYP-D3(BJ), Cr(C6H6)(CO)2⁻ is a mixture of spins (⟨S²⟩ is 1.81, against 0.75 for a pure doublet), which makes B2GP-PLYP-D3(BJ) less sure.", "ωB97M-V": 0.99, "PBE0-D3(BJ)": 1.03, "r²SCAN-D4": 0.99, "B2GP-PLYP-D3(BJ)": 2.61}, {"member": "e⁻ + Mo(C6H6)(CO)3 → Mo(C6H6)(CO)2⁻ + CO", "ωB97M-V": 1.02, "PBE0-D3(BJ)": 1.13, "r²SCAN-D4": 1.09, "B2GP-PLYP-D3(BJ)": 1.01}, {"member": "e⁻ + W(C6H6)(CO)3 → W(C6H6)(CO)2⁻ + CO", "ωB97M-V": 1.12, "PBE0-D3(BJ)": 1.31, "r²SCAN-D4": 1.31, "B2GP-PLYP-D3(BJ)": 1.3}], "agreement": {"margin": 0.05, "all methods": {"on_each_member's_sign": {"agree": 3, "disagree": 0}, "on_each_pair's_order": {"agree": 1, "disagree": 2}}, "PBE0-D3(BJ) against ωB97M-V": {"on_each_member's_sign": {"agree": 3, "disagree": 0}, "on_each_pair's_order": {"agree": 2, "disagree": 0, "too_close_to_tell": 1}, "mean_difference": 0.113, "mean_absolute_difference_as_percent_of_the_mean_size": 10.9, "mean_absolute_difference_in_changes_between_members_as_percent_of_their_mean_size": 115.4}, "r²SCAN-D4 against ωB97M-V": {"on_each_member's_sign": {"agree": 3, "disagree": 0}, "on_each_pair's_order": {"agree": 2, "disagree": 0, "too_close_to_tell": 1}, "mean_difference": 0.0867, "mean_absolute_difference_as_percent_of_the_mean_size": 8.3, "mean_absolute_difference_in_changes_between_members_as_percent_of_their_mean_size": 146.2}, "B2GP-PLYP-D3(BJ) against ωB97M-V": {"on_each_member's_sign": {"agree": 3, "disagree": 0}, "on_each_pair's_order": {"agree": 1, "disagree": 1, "too_close_to_tell": 1}, "mean_difference": 0.597, "mean_absolute_difference_as_percent_of_the_mean_size": 57.8, "mean_absolute_difference_in_changes_between_members_as_percent_of_their_mean_size": 1253.8}}}]}